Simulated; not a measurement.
{"material": "TiAl₃ on H-terminated diamond(111)", "family": "contacts to diamond", "design": {"semiconductor": "diamond", "face": "(111)", "contact": "TiAl3", "termination": "H"}, "name": "TiAl₃ on H-terminated diamond(111)", "semiconductor": "diamond", "semiconductor_face": "(111)", "contact": "TiAl3", "contact_structure": "D0₂₂", "contact_space_group": "I4/mmm", "spin": "none, so any magnetic order is left out", "terminating_element": "H", "segregated_element": null, "method": "Periodic cells of alternating semiconductor and contact, each with two interfaces and its own orientation of the contact, which takes the strain. The learned potential PET-MAD chose each cell's endings and arrangement. Our DFT code then relaxed all but the semiconductor's middle in r²SCAN (PAW, 480 eV). A barrier joins r²SCAN's Fermi level to the bulk's HSE06 band edges through the electrostatic potential in that middle, with spin–orbit coupling in the valence edge. It and the interface energy are means of the cell's two interfaces. The interface energy is against the bulk semiconductor and the strained contact, whose strain energy is the learned potential's, at the chemical potentials given, which are in the middle of any range that is left free, and against the pure element for any added atoms. That with no reservoir has each cell at the potentials that favour it least, of those that the two crystals allow. A relaxation has settled once its forces are under 0.12 eV/Å and the next step promises under 0.03 eV, or once they are under 0.35 eV/Å and two steps have gained under 0.03 eV.", "check_against_measurements": {"summary": "This method failed its comparison with measurements on such contacts. Against published hole barriers of 38 contacts on bare or terminated diamond, it was 0.62 eV off (root mean square), and 0.31 eV too high on average. The difference between two contacts or terminations was 0.66 eV off, which ties with the 0.67 eV of predicting none. Compounds and interface energies are unchecked. That comparison came before terminated faces were made to keep their order, and a rerun of most of those cases was no better. The calculated gap is 5.30 eV, against a measured 5.47 (as quoted by Baumann and Nemanich, Journal of Applied Physics 83, 2072, 1998). So these values are this method's, and aren't known to be a real contact's.", "properties": {}}, "notes": ["every interface is clean and at 0 K; the search lets the outer 3 to 4 Å of each crystal mix, which for a reactive metal can take up most or all of the contact, as that may be only 11 Å thick", "the search is short and can miss the lowest arrangement, and the barriers have no image lowering or band bending", "the k-mesh is shifted to leave out the zone's centre, so states at a band's very edge aren't sampled; a negative barrier means that the Fermi level lies in the band, and its size is rough", "VASP supplied the band edges' small steps from the k-mesh to the true extrema, and the spin–orbit shift", "each face has one terminating atom for each of its outer atoms, and the search favoured arrangements that keep that layer on it under the contact"], "caution": "Some of these results are doubtful; see the notes after them.", "electron_barrier_eV": 4.78, "hole_barrier_eV": 0.52, "hse06_band_gap_eV": 5.3, "interface_energy_J_per_m2": 0.66, "interface_energy_with_no_reservoir_J_per_m2": 0.82, "values_are": "means over the cells", "cells_without_a_result": 0, "barrier_standard_error_eV": 0.08, "barrier_standard_error_is": "from the 0.14 eV by which such a contact's cells usually scatter", "chemical_potentials_against_the_elements_eV": {"C": 0.0, "Ti": -0.87, "Al": -0.29}, "cells": [{"contact_face": "(101)", "contact_strains_percent": [4.0, -1.9], "area_angstrom2": 54.9, "formula": "C220H20Al39Ti12", "electron_barrier_eV": 4.77, "hole_barrier_eV": 0.52, "interface_energy_J_per_m2": 0.74, "k_mesh": [6, 4, 1], "largest_force_eV_per_angstrom": 0.086, "relaxation_settled": true, "thickest_mixed_layer_angstrom": 0.0, "contact_atoms": 51, "contact_atoms_over_3.6_angstrom_from_the_semiconductors": 51, "structure_from_the_learned_potential": {"lattice_angstrom": [[-5.035, 0.0, 0.0], [-1.259, -10.902, 0.0], [1.82, -2.249, 42.461]], "species": ["Al", "Al", "Al", "Ti", "Ti", "Ti", "Al", "Al", "Al", "Al", "Al", "Al", "H", "H", "H", "H", "H", "H", "H", "H", "H", "H", "C", "C", "C", "C", "C", "C", "C", "C", "C", "C", "C", "C", "C", "C", "C", "C", "C", "C", "C", "C", "C", "C", "C", "C", "C", "C", "C", "C", "C", "C", "C", "C", "C", "C", "C", "C", "C", "C", "C", "C", "C", "C", "C", "C", "C", "C", "C", "C", "C", "C", "C", "C", "C", "C", "C", "C", "C", "C", "C", "C", "C", "C", "C", "C", "C", "C", "C", "C", "C", "C", "C", "C", "C", "C", "C", "C", "C", "C", "C", "C", "C", "C", "C", "C", "C", "C", "C", "C", "C", "C", "C", "C", "C", "C", "C", "C", "C", "C", "C", "C", "C", "C", "C", "C", "C", "C", "C", "C", "C", "C", "C", "C", "C", "C", "C", "C", "C", "C", "C", "C", "C", "C", "C", "C", "C", "C", "C", "C", "C", "C", "C", "C", "C", "C", "C", "C", "C", "C", "C", "C", "C", "C", "C", "C", "C", "C", "C", "C", "C", "C", "C", "C", "C", "C", "C", "C", "C", "C", "C", "C", "C", "C", "C", "C", "C", "C", "C", "C", "C", "C", "C", "C", "C", "C", "C", "C", "C", "C", "C", "C", "C", "C", "C", "C", "C", "C", "C", "C", "C", "C", "C", "C", "C", "C", "C", "C", "C", "C", "C", "C", "C", "C", "C", "C", "C", "C", "C", "C", "C", "C", "C", "C", "C", "C", "C", "C", "C", "C", "C", "C", "H", "H", "H", "H", "H", "H", "H", "H", "H", "H", "Al", "Al", "Al", "Al", "Al", "Al", "Ti", "Ti", "Ti", "Al", "Al", "Al", "Al", "Al", "Al", "Al", "Al", "Al", "Ti", "Ti", "Ti", "Al", "Al", "Al", "Al", "Al", "Al", "Al", "Al", "Al", "Ti", "Ti", "Ti", "Al", "Al", "Al", "Al", "Al", "Al"], "cartesian_positions_angstrom": [[-5.487, -8.858, -16.908], [-1.708, -5.224, -16.907], [-2.968, -1.593, -16.909], [-4.268, -6.275, -15.964], [-0.489, -2.639, -15.962], [-3.009, -9.903, -15.956], [-4.405, -0.066, -15.141], [-1.888, -7.32, -15.137], [-3.142, -3.696, -15.137], [-4.746, -8.548, -14.395], [-0.943, -4.902, -14.395], [-2.208, -1.273, -14.401], [-2.518, -4.357, -11.606], [-3.775, -6.543, -11.608], [-5.029, -4.359, -11.6], [-1.258, -2.183, -11.602], [-3.775, -2.176, -11.602], [-1.26, -6.544, -11.601], [-2.521, -8.718, -11.604], [-5.035, 0.001, -11.61], [-5.033, -8.721, -11.594], [-2.514, 0.005, -11.601], [-2.518, -4.359, -10.505], [-3.778, -6.539, -10.507], [-3.777, -2.176, -10.501], [-5.035, -4.36, -10.498], [-1.258, -2.18, -10.5], [-1.258, -6.54, -10.5], [-2.519, -8.721, -10.502], [-5.036, 0.003, -10.508], [-2.517, 0.001, -10.499], [-5.035, -8.719, -10.491], [-2.518, -5.813, -10.02], [-1.26, -3.635, -10.019], [-3.775, -3.631, -10.019], [-1.261, -7.993, -10.015], [-2.516, -1.454, -10.015], [-5.035, -5.814, -10.016], [-2.517, -10.174, -10.017], [-5.036, -1.448, -10.018], [-5.036, -10.176, -10.016], [-3.775, -7.991, -10.019], [-2.516, -5.817, -8.475], [-1.256, -3.632, -8.474], [-3.778, -3.633, -8.473], [-2.52, -1.46, -8.469], [-5.036, -5.806, -8.471], [-5.032, -1.45, -8.472], [-1.257, -7.989, -8.471], [-3.779, -7.995, -8.472], [-2.516, -10.175, -8.472], [-5.035, -10.172, -8.47], [-5.034, -7.26, -7.959], [-2.518, -2.914, -7.955], [-3.772, -5.087, -7.961], [-3.774, -9.449, -7.956], [-2.52, -7.27, -7.958], [-5.035, -2.903, -7.959], [-1.262, -5.086, -7.958], [-1.26, -9.444, -7.961], [-1.259, -0.728, -7.963], [-3.774, -0.724, -7.957], [-3.781, -5.089, -6.42], [-5.035, -7.262, -6.42], [-2.517, -7.268, -6.418], [-1.257, -5.089, -6.417], [-2.518, -2.904, -6.415], [-1.257, -9.448, -6.42], [-3.779, -9.447, -6.416], [-5.034, -2.905, -6.418], [-1.259, -0.728, -6.423], [-3.777, -0.726, -6.418], [-3.775, -6.542, -5.904], [-1.26, -6.542, -5.902], [-3.777, -2.178, -5.904], [-5.036, -4.358, -5.901], [-1.258, -2.179, -5.904], [-1.26, -10.903, -5.907], [-2.519, -4.361, -5.912], [-5.036, -8.715, -5.906], [-3.775, -10.904, -5.909], [-2.518, -8.722, -5.906], [-5.036, -4.36, -4.36], [-1.258, -10.9, -4.365], [-1.26, -6.542, -4.361], [-1.259, -2.181, -4.364], [-3.777, -6.541, -4.364], [-5.036, -8.722, -4.366], [-2.518, -4.36, -4.371], [-3.779, -2.175, -4.365], [-2.52, -8.724, -4.366], [-3.779, -10.903, -4.367], [-5.038, -1.451, -3.85], [-2.517, -1.454, -3.851], [-5.035, -10.174, -3.85], [-1.261, -7.998, -3.85], [-2.52, -10.177, -3.852], [-3.778, -7.995, -3.852], [-5.036, -5.814, -3.85], [-2.519, -5.812, -3.851], [-3.775, -3.63, -3.852], [-1.262, -3.634, -3.85], [-5.036, -1.454, -2.313], [-2.518, -1.454, -2.313], [-5.036, -10.175, -2.313], [-1.259, -7.995, -2.313], [-2.518, -10.175, -2.313], [-3.777, -7.995, -2.313], [-5.036, -5.814, -2.313], [-2.518, -5.814, -2.313], [-3.777, -3.634, -2.313], [-1.259, -3.634, -2.313], [-3.777, -0.727, -1.799], [-1.259, -0.727, -1.799], [-3.777, -9.448, -1.799], [-5.036, -7.268, -1.799], [-1.259, -9.448, -1.799], [-2.518, -7.268, -1.799], [-3.777, -5.088, -1.799], [-1.259, -5.088, -1.799], [-2.518, -2.907, -1.799], [-5.036, -2.907, -1.799], [-3.777, -0.727, -0.257], [-1.259, -0.727, -0.257], [-3.777, -9.448, -0.257], [-5.036, -7.268, -0.257], [-1.259, -9.448, -0.257], [-2.518, -7.268, -0.257], [-3.777, -5.088, -0.257], [-1.259, -5.088, -0.257], [-2.518, -2.907, -0.257], [-5.036, -2.907, -0.257], [-3.777, -10.902, 0.257], [-1.259, -10.902, 0.257], [-2.518, -8.722, 0.257], [-3.777, -6.541, 0.257], [-5.036, -8.722, 0.257], [-1.259, -6.541, 0.257], [-2.518, -4.361, 0.257], [-5.036, -4.361, 0.257], [-1.259, -2.18, 0.257], [-3.777, -2.18, 0.257], [-3.777, -10.902, 1.799], [-1.259, -10.902, 1.799], [-2.518, -8.722, 1.799], [-3.777, -6.541, 1.799], [-5.036, -8.722, 1.799], [-1.259, -6.541, 1.799], [-2.518, -4.361, 1.799], [-5.036, -4.361, 1.799], [-1.259, -2.18, 1.799], [-3.777, -2.18, 1.799], [-2.518, -10.175, 2.313], [-5.036, -10.175, 2.313], [-1.259, -7.995, 2.313], [-2.518, -5.814, 2.313], [-3.777, -7.995, 2.313], [-5.036, -5.814, 2.313], [-1.259, -3.634, 2.313], [-3.777, -3.634, 2.313], [-5.036, -1.454, 2.313], [-2.518, -1.454, 2.313], [-2.517, -10.174, 3.85], [-5.033, -10.176, 3.851], [-1.258, -7.996, 3.851], [-2.515, -5.818, 3.85], [-3.776, -7.994, 3.85], [-5.037, -5.817, 3.851], [-1.258, -3.633, 3.85], [-3.775, -3.635, 3.85], [-5.033, -1.456, 3.849], [-2.515, -1.452, 3.851], [-3.777, -0.728, 4.361], [-3.776, -9.447, 4.364], [-1.257, -9.45, 4.366], [-5.034, -7.27, 4.367], [-1.254, -0.727, 4.364], [-1.259, -5.086, 4.364], [-5.034, -2.909, 4.363], [-2.517, -7.271, 4.365], [-2.516, -2.906, 4.363], [-3.775, -5.09, 4.362], [-3.777, -9.446, 5.905], [-1.258, -9.45, 5.907], [-1.26, -0.728, 5.906], [-5.035, -7.269, 5.908], [-3.773, -0.729, 5.904], [-2.518, -7.268, 5.906], [-5.034, -2.911, 5.904], [-1.259, -5.086, 5.906], [-3.777, -5.09, 5.904], [-2.518, -2.911, 5.904], [-5.036, -8.722, 6.424], [-2.516, -8.721, 6.416], [0.001, -0.003, 6.417], [-3.776, -10.899, 6.42], [-3.776, -6.543, 6.422], [-5.034, -4.364, 6.42], [-2.519, -4.363, 6.42], [-3.776, -2.183, 6.42], [-1.259, -6.541, 6.417], [-1.259, -2.183, 6.414], [-5.035, -8.721, 7.963], [-5.039, -4.36, 7.959], [-1.259, -10.904, 7.958], [-3.778, -6.545, 7.962], [-2.518, -8.728, 7.954], [-2.518, -4.36, 7.959], [-3.778, -2.18, 7.96], [-2.52, -0.003, 7.96], [-1.261, -6.544, 7.956], [-1.259, -2.182, 7.953], [-2.519, -5.815, 8.47], [-1.26, -3.633, 8.473], [-3.778, -3.635, 8.469], [-5.039, -1.456, 8.471], [-2.519, -10.18, 8.474], [-5.037, -10.175, 8.469], [-2.515, -1.457, 8.472], [-5.038, -5.815, 8.468], [-1.262, -7.998, 8.472], [-3.773, -7.999, 8.473], [-1.259, -3.639, 10.018], [-2.519, -5.818, 10.016], [-2.521, -1.455, 10.018], [-2.517, -10.175, 10.02], [-3.778, -3.638, 10.012], [-5.033, -1.454, 10.017], [-5.035, -5.816, 10.012], [-5.033, -10.173, 10.016], [-1.256, -7.995, 10.018], [-3.78, -7.996, 10.018], [-3.777, -0.724, 10.501], [-2.521, -2.912, 10.495], [-2.519, -7.272, 10.499], [-3.778, -5.091, 10.496], [-1.259, -5.094, 10.498], [-5.035, -2.909, 10.496], [-1.259, -0.729, 10.501], [-1.257, -9.448, 10.507], [-5.035, -7.266, 10.507], [-3.775, -9.447, 10.514], [-3.771, -0.72, 11.605], [-2.515, -2.907, 11.596], [-2.517, -7.273, 11.6], [-3.776, -5.092, 11.597], [-5.036, -2.906, 11.598], [-1.261, -5.097, 11.598], [-1.259, -9.448, 11.608], [-1.263, -0.728, 11.603], [-5.035, -7.268, 11.607], [-3.77, -9.446, 11.616], [-3.899, -0.854, 14.438], [-1.377, -8.121, 14.446], [-2.629, -4.485, 14.447], [-1.702, -2.062, 15.172], [-4.221, -9.334, 15.175], [-5.478, -5.702, 15.179], [-1.843, -10.394, 15.997], [-3.102, -6.761, 15.999], [-4.362, -3.129, 15.999], [-3.14, -0.534, 16.944], [-5.656, -7.802, 16.948], [-1.88, -4.167, 16.948], [-4.443, -5.234, 17.776], [-0.668, -1.6, 17.773], [-3.184, -8.868, 17.775], [-1.996, -6.303, 18.645], [-3.255, -2.668, 18.645], [-5.772, -9.938, 18.644], [-4.563, -7.352, 19.514], [-0.786, -3.716, 19.514], [-2.045, -0.083, 19.514], [-2.097, -8.391, 20.386], [-3.356, -4.756, 20.386], [-4.615, -1.122, 20.385], [-0.884, -5.822, 21.253], [-2.143, -2.188, 21.253], [-4.66, -9.457, 21.253], [-3.452, -6.888, 22.113], [-4.711, -3.253, 22.114], [-2.193, -10.522, 22.114], [-0.987, -7.933, 22.987], [-2.246, -4.298, 22.988], [-3.505, -0.664, 22.987], [-3.554, -8.974, 23.854], [-4.811, -5.34, 23.854], [-1.036, -1.706, 23.856], [-2.36, -6.412, 24.726], [-3.621, -2.777, 24.727], [-6.138, -10.046, 24.727]]}, "structure_relaxed_in_r2scan": {"lattice_angstrom": [[-5.035, 0.0, 0.0], [-1.259, -10.902, 0.0], [1.8, -2.25, 42.644]], "species": ["Al", "Al", "Al", "Ti", "Ti", "Ti", "Al", "Al", "Al", "Al", "Al", "Al", "H", "H", "H", "H", "H", "H", "H", "H", "H", "H", "C", "C", "C", "C", "C", "C", "C", "C", "C", "C", "C", "C", "C", "C", "C", "C", "C", "C", "C", "C", "C", "C", "C", "C", "C", "C", "C", "C", "C", "C", "C", "C", "C", "C", "C", "C", "C", "C", "C", "C", "C", "C", "C", "C", "C", "C", "C", "C", "C", "C", "C", "C", "C", "C", "C", "C", "C", "C", "C", "C", "C", "C", "C", "C", "C", "C", "C", "C", "C", "C", "C", "C", "C", "C", "C", "C", "C", "C", "C", "C", "C", "C", "C", "C", "C", "C", "C", "C", "C", "C", "C", "C", "C", "C", "C", "C", "C", "C", "C", "C", "C", "C", "C", "C", "C", "C", "C", "C", "C", "C", "C", "C", "C", "C", "C", "C", "C", "C", "C", "C", "C", "C", "C", "C", "C", "C", "C", "C", "C", "C", "C", "C", "C", "C", "C", "C", "C", "C", "C", "C", "C", "C", "C", "C", "C", "C", "C", "C", "C", "C", "C", "C", "C", "C", "C", "C", "C", "C", "C", "C", "C", "C", "C", "C", "C", "C", "C", "C", "C", "C", "C", "C", "C", "C", "C", "C", "C", "C", "C", "C", "C", "C", "C", "C", "C", "C", "C", "C", "C", "C", "C", "C", "C", "C", "C", "C", "C", "C", "C", "C", "C", "C", "C", "C", "C", "C", "C", "C", "C", "C", "C", "C", "C", "C", "C", "C", "C", "C", "C", "C", "H", "H", "H", "H", "H", "H", "H", "H", "H", "H", "Al", "Al", "Al", "Al", "Al", "Al", "Ti", "Ti", "Ti", "Al", "Al", "Al", "Al", "Al", "Al", "Al", "Al", "Al", "Ti", "Ti", "Ti", "Al", "Al", "Al", "Al", "Al", "Al", "Al", "Al", "Al", "Ti", "Ti", "Ti", "Al", "Al", "Al", "Al", "Al", "Al"], "cartesian_positions_angstrom": [[-5.488, -8.86, -17.039], [-1.71, -5.226, -17.038], [-2.97, -1.594, -17.039], [-4.27, -6.276, -16.09], [-0.492, -2.64, -16.09], [-3.01, -9.905, -16.085], [-4.406, -0.063, -15.249], [-1.888, -7.321, -15.247], [-3.145, -3.694, -15.247], [-4.743, -8.546, -14.524], [-0.948, -4.903, -14.526], [-2.211, -1.273, -14.528], [-2.518, -4.361, -11.616], [-3.776, -6.54, -11.617], [-5.036, -4.36, -11.616], [-1.258, -2.181, -11.616], [-3.777, -2.181, -11.617], [-1.259, -6.541, -11.617], [-2.516, -8.722, -11.618], [-5.035, 0.001, -11.617], [-5.038, -8.723, -11.618], [-2.519, 0.001, -11.617], [-2.517, -4.361, -10.512], [-3.776, -6.542, -10.514], [-3.776, -2.181, -10.514], [-5.036, -4.361, -10.511], [-1.259, -2.18, -10.511], [-1.259, -6.541, -10.513], [-2.517, -8.721, -10.515], [-5.035, 0.0, -10.514], [-2.517, 0.0, -10.513], [-5.035, -8.722, -10.51], [-2.518, -5.814, -10.027], [-1.259, -3.633, -10.026], [-3.776, -3.634, -10.026], [-1.259, -7.995, -10.028], [-2.518, -1.453, -10.027], [-5.035, -5.815, -10.028], [-2.518, -10.174, -10.028], [-5.035, -1.453, -10.027], [-5.035, -10.176, -10.028], [-3.776, -7.995, -10.027], [-2.518, -5.813, -8.478], [-1.259, -3.634, -8.477], [-3.776, -3.634, -8.477], [-2.517, -1.452, -8.478], [-5.035, -5.816, -8.479], [-5.036, -1.454, -8.478], [-1.259, -7.996, -8.478], [-3.776, -7.994, -8.478], [-2.517, -10.175, -8.479], [-5.035, -10.176, -8.478], [-5.036, -7.269, -7.966], [-2.518, -2.905, -7.966], [-3.778, -5.088, -7.966], [-3.777, -9.448, -7.966], [-2.517, -7.267, -7.966], [-5.036, -2.907, -7.965], [-1.257, -5.088, -7.966], [-1.258, -9.449, -7.965], [-1.258, -0.726, -7.964], [-3.777, -0.727, -7.966], [-3.776, -5.087, -6.424], [-5.035, -7.269, -6.423], [-2.518, -7.268, -6.423], [-1.26, -5.087, -6.424], [-2.518, -2.907, -6.424], [-1.259, -9.448, -6.423], [-3.776, -9.449, -6.424], [-5.035, -2.907, -6.423], [-1.259, -0.726, -6.422], [-3.776, -0.727, -6.423], [-3.777, -6.54, -5.91], [-1.258, -6.541, -5.911], [-3.776, -2.18, -5.91], [-5.036, -4.361, -5.911], [-1.259, -2.18, -5.91], [-1.258, -10.902, -5.909], [-2.518, -4.36, -5.908], [-5.035, -8.722, -5.91], [-3.777, -10.902, -5.909], [-2.518, -8.721, -5.91], [-5.036, -4.361, -4.37], [-1.259, -10.902, -4.368], [-1.259, -6.541, -4.369], [-1.259, -2.18, -4.368], [-3.777, -6.541, -4.369], [-5.036, -8.722, -4.368], [-2.517, -4.361, -4.367], [-3.777, -2.181, -4.368], [-2.518, -8.721, -4.368], [-3.776, -10.902, -4.368], [-5.035, -1.454, -3.854], [-2.518, -1.454, -3.855], [-5.036, -10.175, -3.855], [-1.259, -7.994, -3.855], [-2.518, -10.174, -3.854], [-3.777, -7.994, -3.854], [-5.036, -5.814, -3.855], [-2.518, -5.815, -3.855], [-3.777, -3.634, -3.855], [-1.258, -3.633, -3.855], [-5.036, -1.454, -2.313], [-2.518, -1.454, -2.313], [-5.036, -10.175, -2.313], [-1.259, -7.995, -2.313], [-2.518, -10.175, -2.313], [-3.777, -7.995, -2.313], [-5.036, -5.814, -2.313], [-2.518, -5.814, -2.313], [-3.777, -3.634, -2.313], [-1.259, -3.634, -2.313], [-3.777, -0.727, -1.799], [-1.259, -0.727, -1.799], [-3.777, -9.448, -1.799], [-5.036, -7.268, -1.799], [-1.259, -9.448, -1.799], [-2.518, -7.268, -1.799], [-3.777, -5.088, -1.799], [-1.259, -5.088, -1.799], [-2.518, -2.907, -1.799], [-5.036, -2.907, -1.799], [-3.777, -0.727, -0.257], [-1.259, -0.727, -0.257], [-3.777, -9.448, -0.257], [-5.036, -7.268, -0.257], [-1.259, -9.448, -0.257], [-2.518, -7.268, -0.257], [-3.777, -5.088, -0.257], [-1.259, -5.088, -0.257], [-2.518, -2.907, -0.257], [-5.036, -2.907, -0.257], [-3.777, -10.902, 0.257], [-1.259, -10.902, 0.257], [-2.518, -8.722, 0.257], [-3.777, -6.541, 0.257], [-5.036, -8.722, 0.257], [-1.259, -6.541, 0.257], [-2.518, -4.361, 0.257], [-5.036, -4.361, 0.257], [-1.259, -2.18, 0.257], [-3.777, -2.18, 0.257], [-3.777, -10.902, 1.799], [-1.259, -10.902, 1.799], [-2.518, -8.722, 1.799], [-3.777, -6.541, 1.799], [-5.036, -8.722, 1.799], [-1.259, -6.541, 1.799], [-2.518, -4.361, 1.799], [-5.036, -4.361, 1.799], [-1.259, -2.18, 1.799], [-3.777, -2.18, 1.799], [-2.518, -10.175, 2.313], [-5.036, -10.175, 2.313], [-1.259, -7.995, 2.313], [-2.518, -5.814, 2.313], [-3.777, -7.995, 2.313], [-5.036, -5.814, 2.313], [-1.259, -3.634, 2.313], [-3.777, -3.634, 2.313], [-5.036, -1.454, 2.313], [-2.518, -1.454, 2.313], [-2.518, -10.176, 3.855], [-5.035, -10.175, 3.854], [-1.259, -7.995, 3.855], [-2.518, -5.814, 3.855], [-3.776, -7.995, 3.854], [-5.035, -5.814, 3.855], [-1.258, -3.635, 3.854], [-3.777, -3.634, 3.855], [-5.035, -1.454, 3.855], [-2.518, -1.454, 3.855], [-3.776, -0.727, 4.368], [-3.776, -9.449, 4.368], [-1.259, -9.448, 4.368], [-5.035, -7.268, 4.368], [-1.259, -0.727, 4.368], [-1.259, -5.088, 4.368], [-5.036, -2.907, 4.368], [-2.518, -7.268, 4.368], [-2.517, -2.908, 4.368], [-3.776, -5.087, 4.369], [-3.776, -9.449, 5.91], [-1.259, -9.448, 5.909], [-1.258, -0.728, 5.909], [-5.036, -7.268, 5.909], [-3.777, -0.727, 5.91], [-2.518, -7.268, 5.909], [-5.036, -2.907, 5.909], [-1.259, -5.088, 5.909], [-3.777, -5.088, 5.911], [-2.518, -2.908, 5.909], [-5.036, -8.722, 6.422], [-2.518, -8.722, 6.424], [-0.0, 0.0, 6.424], [-3.776, -10.902, 6.422], [-3.777, -6.542, 6.423], [-5.036, -4.36, 6.422], [-2.517, -4.361, 6.423], [-3.776, -2.18, 6.422], [-1.259, -6.542, 6.423], [-1.259, -2.181, 6.424], [-5.036, -8.722, 7.964], [-5.036, -4.361, 7.965], [-1.259, -10.902, 7.966], [-3.777, -6.541, 7.965], [-2.518, -8.722, 7.966], [-2.518, -4.361, 7.965], [-3.777, -2.182, 7.965], [-2.518, -0.001, 7.965], [-1.259, -6.542, 7.966], [-1.259, -2.18, 7.966], [-2.518, -5.814, 8.477], [-1.259, -3.634, 8.477], [-3.777, -3.635, 8.478], [-5.035, -1.454, 8.478], [-2.519, -10.175, 8.478], [-5.036, -10.176, 8.478], [-2.519, -1.454, 8.477], [-5.036, -5.815, 8.477], [-1.259, -7.995, 8.477], [-3.777, -7.995, 8.478], [-1.259, -3.634, 10.026], [-2.517, -5.815, 10.026], [-2.517, -1.453, 10.026], [-2.518, -10.175, 10.027], [-3.777, -3.634, 10.027], [-5.037, -1.454, 10.027], [-5.036, -5.816, 10.026], [-5.036, -10.175, 10.027], [-1.26, -7.995, 10.026], [-3.776, -7.995, 10.026], [-3.777, -0.728, 10.507], [-2.518, -2.907, 10.511], [-2.518, -7.268, 10.514], [-3.777, -5.088, 10.51], [-1.259, -5.088, 10.511], [-5.036, -2.908, 10.514], [-1.259, -0.726, 10.515], [-1.259, -9.448, 10.512], [-5.036, -7.27, 10.512], [-3.777, -9.448, 10.514], [-3.776, -0.726, 11.614], [-2.518, -2.906, 11.615], [-2.519, -7.266, 11.618], [-3.778, -5.09, 11.615], [-5.036, -2.91, 11.617], [-1.258, -5.088, 11.616], [-1.258, -9.45, 11.616], [-1.26, -0.725, 11.618], [-5.035, -7.27, 11.616], [-3.778, -9.449, 11.617], [-3.886, -0.855, 14.468], [-1.366, -8.122, 14.472], [-2.621, -4.486, 14.471], [-1.693, -2.065, 15.188], [-4.211, -9.337, 15.19], [-5.469, -5.703, 15.192], [-1.83, -10.392, 16.029], [-3.089, -6.758, 16.03], [-4.349, -3.125, 16.029], [-3.128, -0.535, 16.98], [-5.645, -7.803, 16.982], [-1.868, -4.167, 16.982], [-4.432, -5.23, 17.807], [-0.656, -1.596, 17.805], [-3.173, -8.864, 17.806], [-1.994, -6.305, 18.68], [-3.253, -2.671, 18.68], [-5.77, -9.94, 18.679], [-4.559, -7.349, 19.55], [-0.783, -3.714, 19.55], [-2.042, -0.081, 19.55], [-2.096, -8.391, 20.426], [-3.355, -4.756, 20.426], [-4.614, -1.122, 20.426], [-0.889, -5.822, 21.293], [-2.148, -2.188, 21.293], [-4.666, -9.456, 21.293], [-3.46, -6.888, 22.157], [-4.719, -3.254, 22.158], [-2.201, -10.522, 22.158], [-0.998, -7.932, 23.034], [-2.257, -4.298, 23.034], [-3.516, -0.664, 23.035], [-3.563, -8.973, 23.905], [-4.821, -5.34, 23.904], [-1.046, -1.705, 23.906], [-2.382, -6.415, 24.779], [-3.642, -2.78, 24.779], [-6.159, -10.049, 24.78]]}}, {"contact_face": "(101)", "contact_strains_percent": [4.0, -1.9], "area_angstrom2": 54.9, "formula": "C200H20Al39Ti12", "electron_barrier_eV": 4.79, "hole_barrier_eV": 0.51, "interface_energy_J_per_m2": 0.74, "k_mesh": [6, 4, 1], "largest_force_eV_per_angstrom": 0.191, "relaxation_settled": true, "thickest_mixed_layer_angstrom": 0.0, "contact_atoms": 51, "contact_atoms_over_3.6_angstrom_from_the_semiconductors": 51, "structure_from_the_learned_potential": {"lattice_angstrom": [[-5.035, 0.0, 0.0], [-1.259, -10.902, 0.0], [1.117, 4.892, 40.451]], "species": ["Al", "Al", "Al", "Ti", "Ti", "Ti", "Al", "Al", "Al", "Al", "Al", "Al", "H", "H", "H", "H", "H", "H", "H", "H", "H", "H", "C", "C", "C", "C", "C", "C", "C", "C", "C", "C", "C", "C", "C", "C", "C", "C", "C", "C", "C", "C", "C", "C", "C", "C", "C", "C", "C", "C", "C", "C", "C", "C", "C", "C", "C", "C", "C", "C", "C", "C", "C", "C", "C", "C", "C", "C", "C", "C", "C", "C", "C", "C", "C", "C", "C", "C", "C", "C", "C", "C", "C", "C", "C", "C", "C", "C", "C", "C", "C", "C", "C", "C", "C", "C", "C", "C", "C", "C", "C", "C", "C", "C", "C", "C", "C", "C", "C", "C", "C", "C", "C", "C", "C", "C", "C", "C", "C", "C", "C", "C", "C", "C", "C", "C", "C", "C", "C", "C", "C", "C", "C", "C", "C", "C", "C", "C", "C", "C", "C", "C", "C", "C", "C", "C", "C", "C", "C", "C", "C", "C", "C", "C", "C", "C", "C", "C", "C", "C", "C", "C", "C", "C", "C", "C", "C", "C", "C", "C", "C", "C", "C", "C", "C", "C", "C", "C", "C", "C", "C", "C", "C", "C", "C", "C", "C", "C", "C", "C", "C", "C", "C", "C", "C", "C", "C", "C", "C", "C", "C", "C", "C", "C", "C", "C", "C", "C", "C", "C", "C", "C", "C", "C", "C", "C", "C", "C", "C", "C", "C", "C", "H", "H", "H", "H", "H", "H", "H", "H", "H", "H", "Al", "Al", "Al", "Al", "Al", "Al", "Ti", "Ti", "Ti", "Al", "Al", "Al", "Al", "Al", "Al", "Al", "Al", "Al", "Ti", "Ti", "Ti", "Al", "Al", "Al", "Al", "Al", "Al", "Al", "Al", "Al", "Ti", "Ti", "Ti", "Al", "Al", "Al", "Al", "Al", "Al"], "cartesian_positions_angstrom": [[-1.298, -10.551, -16.97], [-3.818, -3.286, -16.967], [-2.559, -6.915, -16.965], [-1.257, -2.234, -16.023], [-5.037, -5.872, -16.012], [-3.777, -9.51, -16.009], [-3.636, -1.19, -15.201], [-1.118, -8.442, -15.196], [-2.382, -4.806, -15.189], [-2.028, -10.86, -14.46], [-4.582, -3.603, -14.456], [-3.307, -7.23, -14.455], [-5.038, -8.72, -11.607], [-2.515, 0.003, -11.6], [-2.513, -4.362, -11.605], [-1.256, -2.176, -11.6], [-1.258, -6.546, -11.606], [-3.777, -2.176, -11.602], [-2.513, -8.724, -11.604], [-5.036, 0.001, -11.596], [-5.036, -4.358, -11.603], [-3.776, -6.539, -11.6], [-2.519, 0.003, -10.499], [-5.035, -8.722, -10.505], [-1.259, -2.179, -10.5], [-2.518, -4.362, -10.503], [-1.259, -6.542, -10.504], [-3.777, -2.178, -10.501], [-2.519, -8.722, -10.504], [-5.036, -4.36, -10.502], [-5.036, 0.001, -10.494], [-3.777, -6.54, -10.498], [-1.26, -3.634, -10.019], [-5.036, -10.172, -10.015], [-2.518, -10.174, -10.013], [-3.776, -3.633, -10.02], [-5.036, -1.453, -10.013], [-1.259, -7.996, -10.019], [-2.518, -1.452, -10.015], [-2.517, -5.815, -10.018], [-5.037, -5.814, -10.019], [-3.778, -7.996, -10.018], [-1.26, -3.634, -8.474], [-5.036, -10.176, -8.472], [-1.261, -7.993, -8.472], [-2.519, -1.453, -8.471], [-3.777, -3.634, -8.474], [-2.518, -10.176, -8.468], [-5.035, -1.454, -8.469], [-2.517, -5.811, -8.473], [-5.038, -5.815, -8.474], [-3.777, -7.994, -8.475], [-2.519, -2.908, -7.96], [-1.259, -0.728, -7.957], [-3.779, -9.448, -7.961], [-3.777, -0.726, -7.96], [-5.035, -2.909, -7.96], [-1.258, -5.086, -7.957], [-5.035, -7.268, -7.956], [-3.779, -5.088, -7.96], [-2.52, -7.265, -7.958], [-1.258, -9.448, -7.961], [-1.258, -0.727, -6.416], [-3.776, -9.45, -6.42], [-2.518, -2.906, -6.42], [-3.778, -0.727, -6.419], [-1.26, -9.45, -6.42], [-5.036, -7.268, -6.413], [-5.035, -2.905, -6.419], [-3.775, -5.084, -6.417], [-1.26, -5.087, -6.416], [-2.516, -7.268, -6.416], [-3.776, -6.538, -5.907], [-1.259, -6.54, -5.904], [-1.26, -2.181, -5.906], [-2.517, -4.358, -5.905], [-5.035, -0.001, -5.905], [-2.518, -0.001, -5.907], [-5.035, -8.724, -5.908], [-2.518, -8.723, -5.906], [-5.037, -4.359, -5.908], [-3.775, -2.18, -5.904], [-1.26, -2.178, -4.365], [-5.037, -8.719, -4.367], [-1.26, -6.538, -4.365], [-2.519, -4.362, -4.365], [-2.519, -8.718, -4.366], [-3.778, -6.542, -4.367], [-3.779, -10.901, -4.366], [-1.261, -10.9, -4.365], [-5.037, -4.361, -4.367], [-3.78, -2.182, -4.364], [-5.037, -1.452, -3.853], [-2.521, -1.453, -3.854], [-5.037, -10.173, -3.854], [-1.26, -7.991, -3.855], [-2.52, -10.173, -3.854], [-3.778, -7.995, -3.852], [-5.036, -5.815, -3.853], [-2.52, -5.815, -3.853], [-3.777, -3.636, -3.853], [-1.261, -3.632, -3.855], [-5.036, -1.454, -2.313], [-2.518, -1.454, -2.313], [-5.036, -10.175, -2.313], [-1.259, -7.995, -2.313], [-2.518, -10.175, -2.313], [-3.777, -7.995, -2.313], [-5.036, -5.814, -2.313], [-2.518, -5.814, -2.313], [-3.777, -3.634, -2.313], [-1.259, -3.634, -2.313], [-3.777, -0.727, -1.799], [-1.259, -0.727, -1.799], [-3.777, -9.448, -1.799], [-5.036, -7.268, -1.799], [-1.259, -9.448, -1.799], [-2.518, -7.268, -1.799], [-3.777, -5.088, -1.799], [-1.259, -5.088, -1.799], [-2.518, -2.907, -1.799], [-5.036, -2.907, -1.799], [-3.777, -0.727, -0.257], [-1.259, -0.727, -0.257], [-3.777, -9.448, -0.257], [-5.036, -7.268, -0.257], [-1.259, -9.448, -0.257], [-2.518, -7.268, -0.257], [-3.777, -5.088, -0.257], [-1.259, -5.088, -0.257], [-2.518, -2.907, -0.257], [-5.036, -2.907, -0.257], [-3.777, -10.902, 0.257], [-1.259, -10.902, 0.257], [-2.518, -8.722, 0.257], [-3.777, -6.541, 0.257], [-5.036, -8.722, 0.257], [-1.259, -6.541, 0.257], [-2.518, -4.361, 0.257], [-5.036, -4.361, 0.257], [-1.259, -2.18, 0.257], [-3.777, -2.18, 0.257], [-3.777, -10.902, 1.799], [-1.259, -10.902, 1.799], [-2.518, -8.722, 1.799], [-3.777, -6.541, 1.799], [-5.036, -8.722, 1.799], [-1.259, -6.541, 1.799], [-2.518, -4.361, 1.799], [-5.036, -4.361, 1.799], [-1.259, -2.18, 1.799], [-3.777, -2.18, 1.799], [-2.518, -10.175, 2.313], [-5.036, -10.175, 2.313], [-1.259, -7.995, 2.313], [-2.518, -5.814, 2.313], [-3.777, -7.995, 2.313], [-5.036, -5.814, 2.313], [-1.259, -3.634, 2.313], [-3.777, -3.634, 2.313], [-5.036, -1.454, 2.313], [-2.518, -1.454, 2.313], [-2.519, -10.175, 3.853], [-5.035, -10.173, 3.853], [-1.26, -7.995, 3.853], [-2.517, -5.814, 3.853], [-3.775, -7.995, 3.854], [-5.038, -5.811, 3.854], [-1.262, -3.634, 3.855], [-3.777, -3.635, 3.855], [-5.036, -1.455, 3.854], [-2.519, -1.453, 3.853], [-2.517, -7.267, 4.368], [-1.26, -9.45, 4.363], [-2.52, -2.905, 4.372], [-3.778, -0.724, 4.367], [-1.261, -5.087, 4.374], [-3.776, -9.449, 4.365], [-1.26, -0.726, 4.366], [-3.777, -5.089, 4.37], [-5.035, -7.267, 4.362], [-5.037, -2.908, 4.369], [-2.52, -7.268, 5.909], [-3.778, -9.45, 5.907], [-1.258, -9.452, 5.904], [-5.037, -7.268, 5.904], [-3.776, -0.734, 5.908], [-1.258, -5.09, 5.914], [-2.517, -2.913, 5.912], [-1.258, -0.731, 5.907], [-3.773, -5.091, 5.911], [-5.034, -2.912, 5.91], [-5.036, -8.721, 6.423], [-6.293, -10.906, 6.42], [-1.26, -6.544, 6.426], [-3.779, -6.544, 6.424], [-3.775, -2.186, 6.425], [-2.518, -0.003, 6.418], [-2.517, -8.723, 6.42], [-1.258, -2.185, 6.421], [-5.033, -4.365, 6.424], [-2.516, -4.364, 6.429], [-1.259, -10.901, 7.967], [-5.035, -8.72, 7.97], [-3.778, -10.9, 7.964], [-1.263, -6.541, 7.971], [-2.52, -8.722, 7.967], [-3.777, -6.543, 7.968], [-3.773, -2.182, 7.971], [-2.518, -4.365, 7.974], [-1.264, -2.183, 7.968], [-5.04, -4.362, 7.969], [-5.035, -10.175, 8.452], [-3.776, -7.994, 8.456], [-1.263, -7.995, 8.45], [-2.519, -10.176, 8.446], [-2.521, -5.817, 8.46], [-5.037, -1.455, 8.442], [-3.779, -3.638, 8.45], [-5.036, -5.816, 8.452], [-2.518, -1.449, 8.456], [-1.262, -3.635, 8.458], [-5.036, -10.175, 9.553], [-3.776, -7.994, 9.556], [-1.259, -7.993, 9.55], [-2.516, -10.177, 9.546], [-2.517, -5.817, 9.561], [-3.778, -3.635, 9.551], [-5.037, -5.816, 9.552], [-5.037, -1.455, 9.545], [-2.518, -1.448, 9.557], [-1.262, -3.637, 9.559], [-4.991, -1.378, 12.366], [-3.74, -5.016, 12.375], [-2.491, -8.651, 12.375], [-2.154, -0.17, 13.103], [-0.893, -3.796, 13.107], [-4.673, -7.429, 13.114], [-3.273, -2.745, 13.928], [-5.789, -10.008, 13.93], [-2.014, -6.377, 13.932], [-0.718, -1.698, 14.875], [-3.237, -8.969, 14.881], [-4.496, -5.332, 14.881], [-1.927, -4.266, 15.707], [-5.704, -7.901, 15.708], [-3.185, -0.633, 15.704], [-4.379, -3.195, 16.573], [-3.119, -6.831, 16.575], [-1.86, -10.466, 16.575], [-1.81, -2.152, 17.446], [-5.587, -5.786, 17.446], [-4.328, -9.422, 17.446], [-4.275, -1.111, 18.317], [-3.017, -4.744, 18.317], [-1.757, -8.379, 18.318], [-0.444, -3.676, 19.18], [-4.22, -7.31, 19.18], [-1.702, -0.043, 19.181], [-2.918, -2.612, 20.044], [-1.659, -6.245, 20.043], [-5.436, -9.881, 20.043], [-0.346, -1.571, 20.921], [-4.123, -5.203, 20.919], [-2.864, -8.839, 20.92], [-2.815, -0.527, 21.787], [-1.555, -4.158, 21.788], [-5.331, -7.794, 21.785], [-3.999, -3.087, 22.659], [-2.74, -6.719, 22.655], [-1.484, -10.356, 22.658]]}, "structure_relaxed_in_r2scan": {"lattice_angstrom": [[-5.035, 0.0, 0.0], [-1.259, -10.902, 0.0], [1.129, 4.89, 40.508]], "species": ["Al", "Al", "Al", "Ti", "Ti", "Ti", "Al", "Al", "Al", "Al", "Al", "Al", "H", "H", "H", "H", "H", "H", "H", "H", "H", "H", "C", "C", "C", "C", "C", "C", "C", "C", "C", "C", "C", "C", "C", "C", "C", "C", "C", "C", "C", "C", "C", "C", "C", "C", "C", "C", "C", "C", "C", "C", "C", "C", "C", "C", "C", "C", "C", "C", "C", "C", "C", "C", "C", "C", "C", "C", "C", "C", "C", "C", "C", "C", "C", "C", "C", "C", "C", "C", "C", "C", "C", "C", "C", "C", "C", "C", "C", "C", "C", "C", "C", "C", "C", "C", "C", "C", "C", "C", "C", "C", "C", "C", "C", "C", "C", "C", "C", "C", "C", "C", "C", "C", "C", "C", "C", "C", "C", "C", "C", "C", "C", "C", "C", "C", "C", "C", "C", "C", "C", "C", "C", "C", "C", "C", "C", "C", "C", "C", "C", "C", "C", "C", "C", "C", "C", "C", "C", "C", "C", "C", "C", "C", "C", "C", "C", "C", "C", "C", "C", "C", "C", "C", "C", "C", "C", "C", "C", "C", "C", "C", "C", "C", "C", "C", "C", "C", "C", "C", "C", "C", "C", "C", "C", "C", "C", "C", "C", "C", "C", "C", "C", "C", "C", "C", "C", "C", "C", "C", "C", "C", "C", "C", "C", "C", "C", "C", "C", "C", "C", "C", "C", "C", "C", "C", "C", "C", "C", "C", "C", "C", "H", "H", "H", "H", "H", "H", "H", "H", "H", "H", "Al", "Al", "Al", "Al", "Al", "Al", "Ti", "Ti", "Ti", "Al", "Al", "Al", "Al", "Al", "Al", "Al", "Al", "Al", "Ti", "Ti", "Ti", "Al", "Al", "Al", "Al", "Al", "Al", "Al", "Al", "Al", "Ti", "Ti", "Ti", "Al", "Al", "Al", "Al", "Al", "Al"], "cartesian_positions_angstrom": [[-1.291, -10.548, -17.008], [-3.809, -3.281, -17.009], [-2.551, -6.914, -17.008], [-1.252, -2.233, -16.059], [-5.03, -5.867, -16.058], [-3.77, -9.501, -16.056], [-3.634, -1.184, -15.216], [-1.118, -8.449, -15.215], [-2.376, -4.814, -15.215], [-2.046, -10.869, -14.496], [-4.57, -3.603, -14.497], [-3.31, -7.234, -14.494], [-5.03, -8.723, -11.622], [-2.516, 0.005, -11.619], [-2.511, -4.362, -11.617], [-1.256, -2.172, -11.615], [-1.252, -6.541, -11.622], [-3.775, -2.18, -11.616], [-2.518, -8.724, -11.622], [-5.031, 0.008, -11.618], [-5.033, -4.358, -11.617], [-3.776, -6.541, -11.623], [-2.518, 0.003, -10.515], [-5.036, -8.721, -10.518], [-1.26, -2.177, -10.512], [-2.518, -4.361, -10.514], [-1.26, -6.542, -10.519], [-3.778, -2.177, -10.512], [-2.52, -8.722, -10.518], [-5.038, -4.361, -10.511], [-5.037, 0.003, -10.512], [-3.778, -6.543, -10.517], [-1.261, -3.633, -10.027], [-5.036, -10.172, -10.026], [-2.52, -10.173, -10.025], [-3.778, -3.633, -10.027], [-5.037, -1.45, -10.024], [-1.259, -7.996, -10.027], [-2.519, -1.45, -10.025], [-2.518, -5.816, -10.028], [-5.038, -5.817, -10.028], [-3.778, -7.997, -10.029], [-1.259, -3.632, -8.481], [-5.036, -10.175, -8.479], [-1.259, -7.992, -8.48], [-2.518, -1.453, -8.479], [-3.778, -3.633, -8.479], [-2.518, -10.175, -8.479], [-5.037, -1.454, -8.478], [-2.518, -5.813, -8.481], [-5.036, -5.813, -8.481], [-3.776, -7.994, -8.482], [-2.518, -2.906, -7.966], [-1.259, -0.726, -7.966], [-3.777, -9.449, -7.967], [-3.778, -0.727, -7.967], [-5.036, -2.906, -7.967], [-1.26, -5.086, -7.967], [-5.036, -7.267, -7.967], [-3.776, -5.087, -7.966], [-2.518, -7.267, -7.968], [-1.26, -9.446, -7.968], [-1.259, -0.726, -6.422], [-3.778, -9.447, -6.423], [-2.519, -2.908, -6.422], [-3.777, -0.726, -6.423], [-1.258, -9.447, -6.422], [-5.035, -7.268, -6.423], [-5.035, -2.907, -6.424], [-3.777, -5.087, -6.422], [-1.259, -5.088, -6.422], [-2.519, -7.267, -6.424], [-3.778, -6.54, -5.908], [-1.258, -6.542, -5.909], [-1.26, -2.18, -5.909], [-2.518, -4.361, -5.907], [-5.037, 0.0, -5.908], [-2.518, 0.001, -5.91], [-5.034, -8.72, -5.91], [-2.519, -8.722, -5.909], [-5.036, -4.36, -5.909], [-3.777, -2.181, -5.909], [-1.258, -2.181, -4.367], [-5.034, -8.722, -4.369], [-1.258, -6.541, -4.368], [-2.515, -4.362, -4.366], [-2.518, -8.722, -4.368], [-3.776, -6.543, -4.369], [-3.776, -10.902, -4.369], [-1.259, -10.903, -4.368], [-5.037, -4.361, -4.368], [-3.776, -2.18, -4.369], [-5.034, -1.454, -3.854], [-2.518, -1.454, -3.854], [-5.035, -10.176, -3.855], [-1.258, -7.996, -3.857], [-2.517, -10.175, -3.854], [-3.776, -7.996, -3.854], [-5.034, -5.815, -3.854], [-2.518, -5.815, -3.855], [-3.775, -3.635, -3.856], [-1.259, -3.634, -3.853], [-5.036, -1.454, -2.313], [-2.518, -1.454, -2.313], [-5.036, -10.175, -2.313], [-1.259, -7.995, -2.313], [-2.518, -10.175, -2.313], [-3.777, -7.995, -2.313], [-5.036, -5.814, -2.313], [-2.518, -5.814, -2.313], [-3.777, -3.634, -2.313], [-1.259, -3.634, -2.313], [-3.777, -0.727, -1.799], [-1.259, -0.727, -1.799], [-3.777, -9.448, -1.799], [-5.036, -7.268, -1.799], [-1.259, -9.448, -1.799], [-2.518, -7.268, -1.799], [-3.777, -5.088, -1.799], [-1.259, -5.088, -1.799], [-2.518, -2.907, -1.799], [-5.036, -2.907, -1.799], [-3.777, -0.727, -0.257], [-1.259, -0.727, -0.257], [-3.777, -9.448, -0.257], [-5.036, -7.268, -0.257], [-1.259, -9.448, -0.257], [-2.518, -7.268, -0.257], [-3.777, -5.088, -0.257], [-1.259, -5.088, -0.257], [-2.518, -2.907, -0.257], [-5.036, -2.907, -0.257], [-3.777, -10.902, 0.257], [-1.259, -10.902, 0.257], [-2.518, -8.722, 0.257], [-3.777, -6.541, 0.257], [-5.036, -8.722, 0.257], [-1.259, -6.541, 0.257], [-2.518, -4.361, 0.257], [-5.036, -4.361, 0.257], [-1.259, -2.18, 0.257], [-3.777, -2.18, 0.257], [-3.777, -10.902, 1.799], [-1.259, -10.902, 1.799], [-2.518, -8.722, 1.799], [-3.777, -6.541, 1.799], [-5.036, -8.722, 1.799], [-1.259, -6.541, 1.799], [-2.518, -4.361, 1.799], [-5.036, -4.361, 1.799], [-1.259, -2.18, 1.799], [-3.777, -2.18, 1.799], [-2.518, -10.175, 2.313], [-5.036, -10.175, 2.313], [-1.259, -7.995, 2.313], [-2.518, -5.814, 2.313], [-3.777, -7.995, 2.313], [-5.036, -5.814, 2.313], [-1.259, -3.634, 2.313], [-3.777, -3.634, 2.313], [-5.036, -1.454, 2.313], [-2.518, -1.454, 2.313], [-2.516, -10.176, 3.854], [-5.034, -10.176, 3.855], [-1.257, -7.995, 3.854], [-2.516, -5.815, 3.852], [-3.777, -7.996, 3.854], [-5.035, -5.816, 3.853], [-1.259, -3.635, 3.855], [-3.776, -3.634, 3.854], [-5.035, -1.455, 3.854], [-2.517, -1.457, 3.853], [-2.518, -7.268, 4.367], [-1.258, -9.449, 4.368], [-2.517, -2.909, 4.369], [-3.776, -0.728, 4.368], [-1.258, -5.089, 4.369], [-3.775, -9.449, 4.368], [-1.259, -0.727, 4.367], [-3.776, -5.089, 4.366], [-5.034, -7.268, 4.369], [-5.035, -2.908, 4.368], [-2.516, -7.267, 5.91], [-3.777, -9.448, 5.91], [-1.259, -9.447, 5.91], [-5.034, -7.267, 5.91], [-3.777, -0.725, 5.911], [-1.259, -5.086, 5.911], [-2.518, -2.908, 5.91], [-1.259, -0.726, 5.909], [-3.778, -5.088, 5.91], [-5.035, -2.907, 5.91], [-5.036, -8.72, 6.423], [-6.295, -10.901, 6.422], [-1.258, -6.541, 6.422], [-3.775, -6.542, 6.422], [-3.776, -2.18, 6.422], [-2.518, 0.001, 6.423], [-2.519, -8.72, 6.423], [-1.259, -2.18, 6.423], [-5.036, -4.359, 6.423], [-2.519, -4.36, 6.423], [-1.26, -10.9, 7.969], [-5.036, -8.719, 7.971], [-3.778, -10.902, 7.971], [-1.26, -6.541, 7.969], [-2.518, -8.719, 7.971], [-3.777, -6.54, 7.969], [-3.778, -2.181, 7.969], [-2.518, -4.36, 7.97], [-1.26, -2.182, 7.97], [-5.035, -4.361, 7.97], [-5.037, -10.173, 8.46], [-3.777, -7.992, 8.46], [-1.259, -7.992, 8.458], [-2.518, -10.173, 8.458], [-2.518, -5.814, 8.456], [-5.037, -1.453, 8.45], [-3.778, -3.634, 8.457], [-5.036, -5.815, 8.458], [-2.519, -1.455, 8.457], [-1.258, -3.636, 8.46], [-5.034, -10.172, 9.563], [-3.775, -7.992, 9.564], [-1.25, -7.991, 9.563], [-2.511, -10.172, 9.562], [-2.512, -5.818, 9.561], [-3.776, -3.63, 9.562], [-5.032, -5.816, 9.561], [-5.038, -1.458, 9.558], [-2.517, -1.451, 9.56], [-1.254, -3.634, 9.563], [-5.003, -1.376, 12.364], [-3.746, -5.01, 12.367], [-2.485, -8.644, 12.368], [-2.16, -0.162, 13.082], [-0.902, -3.795, 13.082], [-4.678, -7.43, 13.083], [-3.285, -2.745, 13.924], [-5.802, -10.013, 13.925], [-2.026, -6.379, 13.924], [-0.728, -1.698, 14.875], [-3.246, -8.966, 14.876], [-4.505, -5.332, 14.876], [-1.942, -4.272, 15.699], [-5.719, -7.907, 15.699], [-3.2, -0.639, 15.699], [-4.378, -3.194, 16.573], [-3.119, -6.829, 16.573], [-1.86, -10.463, 16.573], [-1.814, -2.154, 17.444], [-5.59, -5.788, 17.443], [-4.331, -9.422, 17.443], [-4.274, -1.11, 18.32], [-3.015, -4.744, 18.32], [-1.756, -8.378, 18.32], [-0.445, -3.678, 19.186], [-4.222, -7.312, 19.186], [-1.704, -0.044, 19.186], [-2.911, -2.613, 20.052], [-1.652, -6.246, 20.052], [-5.429, -9.881, 20.052], [-0.336, -1.569, 20.929], [-4.113, -5.203, 20.929], [-2.854, -8.837, 20.929], [-2.807, -0.528, 21.799], [-1.548, -4.162, 21.8], [-5.324, -7.796, 21.799], [-3.984, -3.084, 22.675], [-2.725, -6.717, 22.674], [-1.466, -10.352, 22.674]]}}, {"contact_face": "(110)", "contact_strains_percent": [1.9, -6.9], "area_angstrom2": 22.0, "formula": "C88H8Al17Ti5", "electron_barrier_eV": 4.78, "hole_barrier_eV": 0.52, "interface_energy_J_per_m2": 0.51, "k_mesh": [6, 6, 1], "largest_force_eV_per_angstrom": 0.149, "relaxation_settled": true, "thickest_mixed_layer_angstrom": 0.0, "contact_atoms": 22, "contact_atoms_over_3.6_angstrom_from_the_semiconductors": 22, "structure_from_the_learned_potential": {"lattice_angstrom": [[5.035, 0.0, 0.0], [-2.518, 4.361, 0.0], [1.243, -0.784, 42.393]], "species": ["Al", "Al", "Ti", "Al", "Al", "Al", "H", "H", "H", "H", "C", "C", "C", "C", "C", "C", "C", "C", "C", "C", "C", "C", "C", "C", "C", "C", "C", "C", "C", "C", "C", "C", "C", "C", "C", "C", "C", "C", "C", "C", "C", "C", "C", "C", "C", "C", "C", "C", "C", "C", "C", "C", "C", "C", "C", "C", "C", "C", "C", "C", "C", "C", "C", "C", "C", "C", "C", "C", "C", "C", "C", "C", "C", "C", "C", "C", "C", "C", "C", "C", "C", "C", "C", "C", "C", "C", "C", "C", "C", "C", "C", "C", "C", "C", "C", "C", "C", "C", "H", "H", "H", "H", "Al", "Al", "Al", "Ti", "Al", "Al", "Ti", "Al", "Al", "Al", "Ti", "Al", "Al", "Al", "Ti", "Al"], "cartesian_positions_angstrom": [[0.982, 2.084, -17.141], [-0.278, 4.264, -17.14], [2.237, 4.27, -15.793], [3.492, 2.087, -15.614], [0.98, 2.091, -14.479], [-0.281, 4.268, -14.474], [-1.261, 2.18, -11.606], [-0.001, -0.001, -11.602], [2.524, 0.008, -11.597], [1.261, 2.183, -11.599], [-1.256, 2.18, -10.504], [2.518, 0.001, -10.496], [5.037, 0.0, -10.502], [1.262, 2.18, -10.498], [3.778, 0.727, -10.016], [0.003, 2.907, -10.014], [2.522, 2.907, -10.016], [1.259, 0.727, -10.015], [2.518, 2.907, -8.47], [3.78, 0.727, -8.47], [-0.0, 2.906, -8.469], [1.26, 0.727, -8.471], [1.259, 3.634, -7.957], [0.002, 1.454, -7.955], [-1.259, 3.634, -7.956], [2.52, 1.453, -7.958], [0.003, 1.455, -6.416], [1.26, 3.636, -6.418], [2.521, 1.456, -6.418], [-1.258, 3.636, -6.416], [3.78, 2.182, -5.904], [2.519, 0.002, -5.904], [1.262, 2.182, -5.904], [5.038, 0.002, -5.904], [2.518, 0.004, -4.362], [-1.26, 2.181, -4.364], [1.261, 2.182, -4.364], [2.518, 4.36, -4.365], [1.257, 0.729, -3.851], [0.0, 2.908, -3.854], [3.779, 0.728, -3.85], [2.519, 2.908, -3.85], [1.259, 0.727, -2.313], [0.0, 2.907, -2.313], [3.777, 0.727, -2.313], [2.518, 2.907, -2.313], [2.518, 1.454, -1.799], [1.259, 3.634, -1.799], [0.0, 1.454, -1.799], [-1.259, 3.634, -1.799], [2.518, 1.454, -0.257], [1.259, 3.634, -0.257], [0.0, 1.454, -0.257], [-1.259, 3.634, -0.257], [-1.259, 2.18, 0.257], [-2.518, 4.361, 0.257], [1.259, 2.18, 0.257], [0.0, 4.361, 0.257], [-1.259, 2.18, 1.799], [-2.518, 4.361, 1.799], [1.259, 2.18, 1.799], [0.0, 4.361, 1.799], [0.0, 2.907, 2.313], [1.259, 0.727, 2.313], [2.518, 2.907, 2.313], [3.777, 0.727, 2.313], [0.001, 2.906, 3.853], [1.26, 0.726, 3.853], [2.519, 2.906, 3.85], [3.778, 0.724, 3.854], [-1.259, 3.632, 4.366], [2.519, 1.454, 4.366], [1.262, 3.631, 4.367], [0.001, 1.453, 4.365], [-1.256, 3.632, 5.905], [2.517, 1.452, 5.907], [0.002, 1.452, 5.905], [1.26, 3.631, 5.907], [-1.258, 2.179, 6.417], [2.52, 4.359, 6.417], [1.259, 2.179, 6.421], [0.001, 4.359, 6.417], [-1.26, 2.181, 7.958], [-0.001, 4.361, 7.957], [-2.52, 4.361, 7.958], [1.257, 2.18, 7.961], [1.257, 0.725, 8.471], [-0.002, 2.908, 8.475], [2.516, 2.907, 8.476], [3.775, 0.727, 8.474], [1.256, 0.727, 10.018], [2.519, 2.91, 10.022], [3.773, 0.728, 10.02], [-0.005, 2.906, 10.021], [1.255, 3.634, 10.499], [2.514, 1.454, 10.499], [-0.003, 1.452, 10.504], [-1.259, 3.637, 10.509], [2.524, 1.449, 11.6], [1.259, 3.627, 11.599], [-1.267, 3.635, 11.61], [-0.004, 1.45, 11.606], [0.962, 3.482, 14.473], [2.222, 1.304, 14.475], [-0.302, 1.3, 15.612], [-1.555, 3.483, 15.797], [0.963, 3.482, 17.14], [2.222, 1.302, 17.139], [-0.295, 1.301, 18.49], [-1.553, 3.482, 18.496], [0.964, 3.481, 19.843], [2.224, 1.301, 19.844], [-1.552, 3.481, 21.197], [-0.292, 1.301, 21.198], [2.224, 1.3, 22.546], [0.965, 3.48, 22.548], [-0.293, 1.3, 23.904], [-1.551, 3.481, 23.901]]}, "structure_relaxed_in_r2scan": {"lattice_angstrom": [[5.035, 0.0, 0.0], [-2.518, 4.361, 0.0], [1.216, -0.808, 42.465]], "species": ["Al", "Al", "Ti", "Al", "Al", "Al", "H", "H", "H", "H", "C", "C", "C", "C", "C", "C", "C", "C", "C", "C", "C", "C", "C", "C", "C", "C", "C", "C", "C", "C", "C", "C", "C", "C", "C", "C", "C", "C", "C", "C", "C", "C", "C", "C", "C", "C", "C", "C", "C", "C", "C", "C", "C", "C", "C", "C", "C", "C", "C", "C", "C", "C", "C", "C", "C", "C", "C", "C", "C", "C", "C", "C", "C", "C", "C", "C", "C", "C", "C", "C", "C", "C", "C", "C", "C", "C", "C", "C", "C", "C", "C", "C", "C", "C", "C", "C", "C", "C", "H", "H", "H", "H", "Al", "Al", "Al", "Ti", "Al", "Al", "Ti", "Al", "Al", "Al", "Ti", "Al", "Al", "Al", "Ti", "Al"], "cartesian_positions_angstrom": [[0.994, 2.1, -17.219], [-0.265, 4.281, -17.212], [2.253, 4.281, -15.879], [3.511, 2.1, -15.617], [0.994, 2.1, -14.575], [-0.265, 4.281, -14.581], [-1.26, 2.173, -11.619], [-0.004, -0.006, -11.615], [2.514, -0.004, -11.613], [1.257, 2.177, -11.608], [-1.26, 2.175, -10.516], [2.516, -0.004, -10.509], [5.032, -0.004, -10.513], [1.259, 2.175, -10.504], [3.774, 0.722, -10.027], [-0.001, 2.903, -10.026], [2.518, 2.904, -10.025], [1.256, 0.72, -10.024], [2.517, 2.905, -8.477], [3.78, 0.726, -8.479], [-0.001, 2.906, -8.476], [1.262, 0.726, -8.476], [1.259, 3.633, -7.964], [0.003, 1.452, -7.964], [-1.261, 3.633, -7.963], [2.522, 1.452, -7.966], [0.001, 1.455, -6.422], [1.259, 3.636, -6.422], [2.519, 1.456, -6.423], [-1.259, 3.635, -6.42], [3.778, 2.181, -5.907], [2.518, 0.002, -5.908], [1.26, 2.183, -5.91], [5.035, 0.002, -5.907], [2.518, 0.002, -4.368], [-1.262, 2.184, -4.367], [1.258, 2.182, -4.37], [2.519, 4.364, -4.366], [1.261, 0.729, -3.855], [-0.001, 2.908, -3.854], [3.778, 0.73, -3.855], [2.515, 2.91, -3.854], [1.259, 0.727, -2.313], [0.0, 2.907, -2.313], [3.777, 0.727, -2.313], [2.518, 2.907, -2.313], [2.518, 1.454, -1.799], [1.259, 3.634, -1.799], [0.0, 1.454, -1.799], [-1.259, 3.634, -1.799], [2.518, 1.454, -0.257], [1.259, 3.634, -0.257], [0.0, 1.454, -0.257], [-1.259, 3.634, -0.257], [-1.259, 2.18, 0.257], [-2.518, 4.361, 0.257], [1.259, 2.18, 0.257], [0.0, 4.361, 0.257], [-1.259, 2.18, 1.799], [-2.518, 4.361, 1.799], [1.259, 2.18, 1.799], [0.0, 4.361, 1.799], [0.0, 2.907, 2.313], [1.259, 0.727, 2.313], [2.518, 2.907, 2.313], [3.777, 0.727, 2.313], [0.0, 2.908, 3.853], [1.259, 0.723, 3.853], [2.518, 2.906, 3.856], [3.777, 0.728, 3.853], [-1.257, 3.631, 4.366], [2.517, 1.452, 4.367], [1.259, 3.634, 4.366], [0.002, 1.454, 4.367], [-1.259, 3.636, 5.907], [2.515, 1.454, 5.908], [-0.0, 1.454, 5.908], [1.258, 3.634, 5.907], [-1.26, 2.18, 6.419], [2.516, 4.361, 6.421], [1.258, 2.181, 6.425], [0.0, 4.361, 6.423], [-1.261, 2.183, 7.961], [-0.003, 4.363, 7.965], [-2.519, 4.361, 7.962], [1.256, 2.18, 7.967], [1.255, 0.727, 8.479], [-0.002, 2.908, 8.475], [2.515, 2.908, 8.477], [3.776, 0.729, 8.476], [1.257, 0.728, 10.027], [2.517, 2.908, 10.026], [3.775, 0.729, 10.025], [-0.002, 2.907, 10.023], [1.257, 3.634, 10.505], [2.515, 1.455, 10.509], [-0.001, 1.454, 10.514], [-1.26, 3.636, 10.513], [2.517, 1.458, 11.614], [1.261, 3.633, 11.609], [-1.262, 3.636, 11.615], [-0.003, 1.45, 11.617], [0.951, 3.474, 14.527], [2.21, 1.294, 14.521], [-0.308, 1.294, 15.561], [-1.567, 3.474, 15.822], [0.95, 3.474, 17.155], [2.21, 1.293, 17.162], [-0.308, 1.293, 18.51], [-1.567, 3.473, 18.496], [0.95, 3.473, 19.852], [2.209, 1.293, 19.852], [-1.567, 3.473, 21.203], [-0.309, 1.292, 21.204], [2.209, 1.292, 22.555], [0.95, 3.473, 22.555], [-0.309, 1.292, 23.898], [-1.568, 3.473, 23.912]]}}], "notes_on_the_results": {"notes": ["at hole barriers under 0.59 eV the Fermi level is inside r²SCAN's own valence band, whose holes may hold the barrier up", "the search could add or remove atoms at the chemical potentials given, as if from a reservoir, and the interface energy includes what that gained; had the two crystals been their only source, with pure elements left over, the same cells would give 0.82 J/m², or less if those elements reacted in turn"]}, "run_times": ["structure search with the learned potential PET-MAD, 3 runs (118 to 291 atoms): 671 to 1,696 s each on 16 vCPUs (AMD EPYC, Intel Xeon).", "r²SCAN relaxation in our DFT code, 3 runs (118 to 291 atoms): 247 to 1,599 s each on 16 vCPUs (AMD EPYC, Intel Xeon).", "r²SCAN single point in our DFT code, 3 runs (118 to 291 atoms): 315 to 1,736 s each on 16 vCPUs (Intel Xeon)."]}